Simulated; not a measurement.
{"formula": "V2O3", "space_group": "R-3c", "property": "relaxed structure and ground state", "method": {"name": "PBEsol", "program": "dft", "in_general": "The crystal is relaxed with density functional theory in a plane-wave PAW code, using PBEsol, a GGA functional, with spin. DFT starts from a learned potential's guess (PET-MAD or PET-OMat) where that lies near the starting structure, and from the starting structure too where the guess goes far. A few collinear magnetic orders are tried wherever a moment survives, and the relaxation keeps the starting symmetry unless such an order lowers it. All this is at 0 K, for perfectly ordered crystals, without zero-point energy, spin–orbit coupling, a Hubbard U or long-range dispersion forces.", "caveats": ["The ground state's runs didn't search the filling of the open d or f shell, so a state of lower energy, perhaps with a gap, may have been missed."]}, "structure": {"cell": {"a": 4.775, "c": 14.233}, "sites": [["V", "12c", 0, 0, 0.1603], ["O", "18e", 0.3256, 0, 0.25]], "relaxed_in": "PBEsol", "starting_structure": "a measured one from the Crystallography Open Database", "before_relaxation": {"space_group": "R-3c", "cell": {"a": 4.942, "c": 14.016}, "sites": [["V", "12c", 0, 0, 0.1533], ["O", "18e", 0.3198, 0, 0.25]]}}, "values": {"volume_Å3_per_atom": 9.37, "density_g_per_cm3": 5.31, "formation_energy_eV_per_atom": -2.365, "band_gap_eV": 0.0, "magnetic_order": "ferromagnetic", "net_spin_moment_μB_per_formula_unit": 2.19, "largest_atomic_spin_moment_μB": 0.81}, "measured": ["Measured at an unlisted temperature: a = 4.942 Å and c = 14.016 Å (Rozier et al., Zeitschrift für anorganische und allgemeine Chemie 628, 1236, 2002; COD 1532124). The relaxed volume is 5.2% smaller. In the measured cell, the relaxed fractional coordinates put every atom within 0.10 Å of its measured place."], "notes_on_the_results": {"notes": ["Relaxed V₂O₃: space group R-3c, 10 atoms in the primitive cell, 9.37 Å³ per atom, 5.31 g/cm³", "Neighbours: V has 6 O (3 at 1.95 and 3 at 2.01 Å) [VO₆ octahedron, angles 84 to 93°]. O has 4 V (2 at 1.95 and 2 at 2.01 Å). The shortest V–V distance is 2.55 Å.", "Formation energy: −2.365 eV per atom, from bcc V (space group Im-3m) and O₂ molecules.", "Magnetism: ferromagnetic, with a net moment of 2.19 μB per formula unit (μ₀M = 0.545 T). The moments within atomic spheres, whose radii are about 0.4 of each atom's shortest bond and so grow with it, are V 0.81 μB.", "This is the lowest state found from 12 collinear starts. On the structure relaxed from parallel spins, rougher runs with fewer k-points give the states these energies in meV per V, by the share of V–V pairs that are opposed: parallel, 0; all at 2.55 Å, 2/3 at 2.76 Å, 1/3 at 3.52 Å and 1/3 at 3.64 Å, +14.5; all at 2.55 Å, 1/3 at 2.76 Å, 1/3 at 3.52 Å and 2/3 at 3.64 Å, +16.8; none at 2.55 Å, 1/3 at 2.76 Å, 1/3 at 3.52 Å and 1/3 at 3.64 Å, +19.3. With each relaxed and with the full k-points, the best other state lies 10.7 meV per V higher. The list leaves out further states, from +21 up.", "Band gap (PBEsol): none, so it is a metal. Its electrons could fill whole bands, but these overlap the next by at least 1.17 eV. The density of states at the Fermi level, averaged over about 0.1 eV, is 0.19 per eV per atom. Its spin polarisation is 14%, in favour of the majority spin."]}, "run_times": {"this_calculation": ["PBEsol single point, 14 runs: from 4 s (10 atoms, 200 k-points, light settings) to 24 s (10 atoms, 1,024 k-points, spin-polarised) on 4 vCPUs, summing to 2.8 min.", "PBEsol single point, 6 runs (spin-polarised): from 9 s (10 atoms, 200 k-points, light settings) to 2.2 min (40 atoms, 256 k-points) on 16 vCPUs (AMD EPYC), summing to 4.1 min.", "PBEsol relaxation, 6 runs (spin-polarised): from 23 s (10 atoms, 432 k-points, 2 steps) to 3.6 min (20 atoms, 200 k-points, 10 steps) on 16 vCPUs, summing to 11 min.", "PBEsol single point with band energies (10 atoms, 1,024 k-points, bands at 278 k-points, spin-polarised): 18 s on 16 vCPUs (Intel Xeon).", "Together these used 4.2 vCPU-hours."]}}